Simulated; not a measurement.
{"formula": "Ba2CuZn2P3", "space_group": "P6_3/mmc", "property": "refractive index and optical absorption", "method": {"name": "r²SCAN by independent particles, moved to HSE06's gap, without excitons, local fields, phonons or spin–orbit coupling", "program": "dft", "known_error": "In our tests on 54 crystals with direct gaps over 1.2 eV, it missed the refractive index measured below the gap by 3% on average, while Abbe numbers were about a quarter too high, and absorption near the edge was often only half the measured."}, "notes": ["The onsets share the error of HSE06's gap. In our tests on 80 compounds of Cu or Ag, HSE06 missed the measured gap by 0.35 eV on average, and was usually too narrow."], "caution": "Some of these results are doubtful; see the notes after them.", "structure": {"cell": {"a": 4.163, "c": 24.064}, "sites": [["Ba", "4e", 0, 0, 0.1541], ["Cu", "2c", "1/3", "2/3", 0.25], ["Zn", "4f", "1/3", "2/3", 0.5383], ["P", "2d", "1/3", "2/3", 0.75], ["P", "4f", "1/3", "2/3", 0.0654]], "relaxed_in": "r²SCAN", "starting_structure": "a calculated one, made by putting other elements into a structure from the Materials Project or the Crystallography Open Database and relaxing it with the learned potential PET-OMat"}, "values": {"refractive_index_at_long_wavelengths": 3.16, "electronic_permittivity": 9.97, "refractive_index_at_589_nm": 3.97, "refractive_index_at_589_nm_by_polarisation": {"across c": 4.03, "along c": 3.83}, "birefringence_at_long_wavelengths": 0.13, "birefringence_at_589_nm": 0.203, "abbe_number": null, "onset_of_direct_absorption_at_1_per_μm_eV": 1.83, "onset_above_band_gap_eV": 1.31, "onset_of_direct_absorption_at_10_per_μm_eV": 2.19, "direct_absorption_at_589_nm_per_μm": 7.8, "efficiency_of_an_ideal_solar_cell_0.5_μm_thick_by_direct_absorption_percent": 6.0}, "ground_state": {"method": "r²SCAN", "program": "dft", "energy_above_hull_meV_per_atom": 27, "magnetic_order": "none"}, "notes_on_the_results": {"notes": ["Every transition is moved up by 0.52 eV, which makes the least direct gap 0.85 eV, as in HSE06. The band gap in HSE06 is 0.52 eV, and without phonons nothing is absorbed between the two.", "The transition across r²SCAN's least direct gap, at Γ, is forbidden or nearly so: its Kane energy 2|p|²/m is under 0.01 eV. The first transition at that point whose mean Kane energy is 1 eV or more lies 1.11 eV higher.", "Direct absorption that is under 1 per μm, but can still matter in a thick piece, begins at the least direct gap of 0.85 eV.", "Some polarisation reaches 1 per μm at 1.78 eV, and at 1.95 eV all of them do, a spread of 0.17 eV. By axis, it is first reached at 1.78 eV across c and 1.95 eV along c.", "Up to 8 eV, the mean ε₂, smoothed, has peaks of 11 at 2.7 eV, 12 at 3.9 eV and 13 at 5.3 eV.", "Light of 589 nm lies above the direct gap, so the index there is the real part of a complex one, which we haven't tested and which can change fast with the wavelength. The mean index rises by 0.0413 from 656 to 486 nm, for an Abbe number of 72.1, which doesn't count, since the crystal absorbs at or near those wavelengths.", "Sunlight (AM1.5G) offers 66.3 mA/cm² above the band gap of 0.52 eV, of which a film 500 nm thick on a mirror, with no reflection at its front, absorbs 27.6 by direct transitions. With only the radiative loss of a perfect absorber with that gap, a film's efficiency would be 6.0%. With so indirect a gap a real film also absorbs with a phonon's help, as silicon does, and could be far more efficient. That is as uncertain as the absorption near the edge.", "The shift exceeds the gap that it corrects, so the strength of the absorption near the edge is uncertain.", "The remaining notes are on the crystal's structure and ground state.", "In r²SCAN, a gap as narrow as this crystal's is often half the real one, or less."]}, "run_times": {"this_property": ["HSE06 single point with band energies, 2 runs (16 atoms, 98 k-points): 62 s (bands at 2 k-points) and 72 s (bands at 3 k-points) on 16 vCPUs (AMD EPYC).", "r²SCAN single point with independent-particle optics, 2 runs (16 atoms, 162 k-points): 39 s (1 k-point for the optics, 40 empty bands) and 14 min (88 empty bands) on 4 vCPUs (AMD EPYC).", "Together these used 93 vCPU-minutes."]}}